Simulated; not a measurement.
{"formula": "K2PaU2S6", "space_group": "C2/m", "property": "effective masses", "method": {"name": "r²SCAN+rVV10 without spin–orbit coupling or phonons, as the bare bands' conductivity masses, averaged over each edge's carriers at 300 K", "program": "The DFT code and BoltzTraP2 26.3.1", "known_error": "We have no test on magnets or on bands as narrow as its holes', whose masses depend strongly on the functional, and whose real carriers often hop as small polarons."}, "notes": ["A carrier's mass is the harmonic mean over directions.", "The distance to the next band is the least at one k-point, among the states within 0.1 eV of the edge.", "A density-of-states mass is that of one band with both spins which would hold as many carriers.", "The moments are held in their order, which a real crystal may have lost at 300 K. Another order, even of nearly the same energy, can halve or double a heavy mass.", "In reality an actinide's 5f bands are much changed by spin–orbit coupling and by correlation, which are left out, so the figures for any edge that is made of them are only a rough guide.", "Coordinates of k are in the reciprocal axes of the conventional cell.", "The remaining notes are on the crystal's structure and ground state.", "Few compounds of Pa have been made, so a missing competing phase is likelier than usual.", "A partly filled 5f shell has several states in r²SCAN, and a calculation can end in one that is up to 0.1 eV per atom above the lowest, with another gap and another ranking of the magnetic orders.", "The ground state's moments on protactinium and uranium are the spins alone, without the orbital moments that spin–orbit coupling brings. The real moments on protactinium and uranium, and their order, may be quite different, or they may vanish.", "r²SCAN puts the filled 5f levels of protactinium and uranium too high and the empty ones too low, so the real gap may be much wider than r²SCAN's.", "With spin–orbit coupling a gap in r²SCAN+rVV10 is usually too narrow, so it needn't be nearer the real one than the gap without.", "r²SCAN+rVV10 can choose the wrong magnetic order, or give one to a crystal that really has none."], "caution": "Some of these results are doubtful; see the notes after them.", "values": {"electron_mass_mₑ": 0.74, "electron_masses_by_direction_mₑ": {"along b": 0.57, "at 6° from a": 0.66, "at 6° from the normal to the ab plane": 1.2}, "electron_density_of_states_mass_mₑ": 0.87, "effective_density_of_conduction_states_at_300_K_per_cm3": 2e+19, "conduction_bottom_at": "zone-boundary point k = (0, 1, 0)", "distance_to_the_next_conduction_band_of_its_spin_eV": 0.18, "distance_to_the_conduction_bottom_of_the_other_spin_eV": 0.49, "hole_mass_mₑ": 12, "hole_masses_by_direction_mₑ": {"at 2° from a": 8.5, "along b": 9.5, "at 2° from the normal to the ab plane": 48}, "hole_density_of_states_mass_mₑ": 9.7, "effective_density_of_valence_states_at_300_K_per_cm3": 7.5e+20, "valence_top_at": "near k = (0.34, 1, −0.13)", "distance_to_the_next_valence_band_of_its_spin_eV": 0.0, "distance_to_the_valence_top_of_the_other_spin_eV": 2.68}, "structure": {"cell": {"a": 7.047, "b": 12.15, "c": 7.79, "beta": 107.49}, "sites": [["K", "4g", 0, 0.1682, 0], ["Pa", "2c", 0, 0, 0.5], ["U", "4h", 0, 0.3349, 0.5], ["S", "4i", 0.2558, 0, 0.2953], ["S", "8j", 0.2301, 0.1648, 0.7031]], "relaxed_in": "r²SCAN+rVV10", "starting_structure": "a calculated one from the Alexandria database"}, "ground_state": {"method": "r²SCAN+rVV10", "program": "dft", "energy_above_hull_meV_per_atom": 53, "magnetic_order": "ferromagnetic", "kind_of_order_is_decided_in_this_method": false}, "notes_on_the_results": {"notes": ["Spin–orbit coupling, which is left out, takes much of r²SCAN+rVV10's gap, so the real masses may be far from these, and even several times lighter.", "HSE06 puts the valence top at zone-boundary point k = (0, 1, 0), so the holes' masses may differ from these.", "The gap of these bands, 0.22 eV, is well under HSE06's, 0.84, so their edges may be other states than the real ones, or have other shapes.", "A check of the slopes at some points suggests that the interpolation makes the holes about 9% too heavy.", "The remaining notes are on the crystal's structure and ground state.", "The magnetic order is undecided, since the lowest states are too close to rank with confidence.", "The gap depends on the order: in r²SCAN+rVV10 and on the same k-points, another state, with opposed spins and no net moment, has a gap that is 0.10 eV wider."]}, "run_times": {"this_property": ["r²SCAN+rVV10 single point with band energies, 7 runs (11 atoms, 162 k-points, spin-polarised): from 84 s (bands at 1 k-point) to 4.0 min (bands at 320 k-points) on 16 vCPUs (Intel Xeon), summing to 18 min.", "BoltzTraP2, band interpolation and Boltzmann transport (11 atoms, 10 bands, 710 irreducible k-points): 31 s on 4 vCPUs (AMD EPYC).", "Together these used 4.9 vCPU-hours."]}}